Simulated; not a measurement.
{"material": "amorphous In₆₃Sn₂₀Ga₁₇ oxide", "family": "amorphous oxide semiconductors", "design": {"base": "In", "second": "Sn", "second_percent": 20, "third": "Ga", "third_percent": 17, "fourth": null, "fourth_percent": 0}, "nominal_atomic_percent": {"Ga": 6.54, "In": 24.23, "O": 61.54, "Sn": 7.69}, "method": "One cell of this glass, which learned potentials quenched from the melt and DFT then relaxed. One cell's values scatter about the glass's. Springs kept the hot anions from pairing. So fast a quench leaves more disorder than a real glass has, and the composition may really crystallise or unmix. VASP then calculated the cells in r²SCAN+rVV10 at one k-point, without spin. A cell counts as relaxed if no force is over 0.15 eV/Å. A learned potential proposes how the ions follow a strain or a field, and directions in which it slides are pinned. That can leave one cell's modulus a fifth too high. The moduli are Voigt's averages, an upper bound. Neighbours are counted within 1.32 times the cation's usual distance to its three nearest anions, and their means are over the cations. The mean bond length averages each kind of bond's median. The formation energy is from the elements' crystals and molecules, whose runs had their own cutoff and k-meshes, with no correction. The electrons' responses are plain r²SCAN's. ε∞ is from our DFT code, by perturbation theory on a 3×3×3 mesh, with the cells as VASP had relaxed them. The ions' part of κ is VASP's, with Born charges from a finite field at one k-point. The spectrum is VASP's, of independent electrons on a 3×3×3 mesh, with the empty bands raised by HSE06's shift. Tauc's line is fitted where α is 30,000 to 200,000 per cm, and no gap is given where it ends well below the cells' lowest transitions. The index is at 633 nm, from our DFT code's ε∞, with that spectrum's dispersion.", "check_against_measurements": {"summary": "Against measurements on dense films and bulk glasses of oxides and oxynitrides, this method's mean error, and its root-mean-square error in a change, were: density 1% low and 5% (45 cases); Young's modulus 18% low and 21% (29 cases); index 1% high and 3% (34 cases); dielectric constant κ 3% low and 37% (76 cases); Tauc gap 13% low and 23% (31 cases, and 1 with no value). Over amorphous materials of all sorts, they were 1% high and 2% for 50 bond lengths, and 1% high and 13% for 53 coordination numbers. No formation energy or thermal conductivity was compared. Those cases had ε∞ from VASP's finite field at one k-point, so the index and κ with our DFT code's ε∞ haven't been compared with measurements.", "properties": {"density": {"bar": "met", "least_change_taken_as_resolved": "12%"}, "Young's modulus": {"bar": "missed, with an error in a change of 21% (23% among films), against a bar of 11% and 64% for predicting no change", "least_change_taken_as_resolved": "26%"}, "refractive index": {"bar": "missed, with an error in a change of 4.1% among films, against a bar of 3.5% and 19% for predicting no change", "least_change_taken_as_resolved": "7%"}, "dielectric constant κ": {"bar": "missed, with an error in a change of 37% (45% among films), against a bar of 15% and 90% for predicting no change", "least_change_taken_as_resolved": "57%"}, "mean bond length": {"bar": "missed, with an error in a change of 2.7% among films, against a bar of 2% and 22% for predicting no change", "least_change_taken_as_resolved": "4%"}, "mean coordination number": {"bar": "missed, with an error in a change of 13% (15% among films), against a bar of 10% and 69% for predicting no change", "least_change_taken_as_resolved": "17%"}}}, "atoms_in_the_cell": {"Ga": 6, "In": 24, "O": 61, "Sn": 8}, "density_g_per_cm3": 6.513, "youngs_modulus_gpa": 117.92, "mean_coordination": 5.421, "mean_bond_length_angstrom": 2.1, "formation_energy_ev_per_atom": -1.801, "static_dielectric_constant": 13.952, "refractive_index": 2.143, "bulk_modulus_gpa": 103.529, "shear_modulus_gpa": 45.002, "electronic_dielectric_constant": 4.32, "hse06_gap_between_levels_at_gamma_ev": 2.171, "failures": [], "structure_from_the_learned_potential": {"cubic_cell_side_angstrom": 10.906, "positions_angstrom": {"Ga": [[7.898, 4.014, 1.369], [0.307, 8.579, 10.56], [8.937, 2.866, 6.806], [9.519, 7.082, 4.381], [5.171, 5.657, 6.745], [2.647, 3.072, 2.876]], "In": [[2.122, 0.215, 0.791], [3.782, 4.028, 9.546], [10.82, 9.724, 3.072], [4.781, 0.869, 8.895], [8.707, 1.777, 3.774], [7.93, 0.477, 1.043], [2.033, 10.476, 8.287], [2.778, 6.465, 5.262], [6.813, 3.291, 8.912], [7.831, 9.769, 4.657], [6.26, 1.179, 5.969], [7.23, 4.616, 4.307], [5.45, 8.797, 7.627], [0.359, 7.759, 7.547], [2.997, 10.29, 5.217], [8.151, 9.088, 9.601], [7.518, 7.537, 1.881], [6.248, 6.307, 9.989], [0.134, 4.061, 4.69], [4.784, 5.345, 2.148], [3.014, 7.083, 10.42], [0.874, 4.573, 8.179], [9.535, 5.564, 10.311], [9.993, 1.537, 9.483]], "O": [[8.796, 2.403, 0.723], [0.544, 1.463, 0.262], [1.443, 6.15, 6.808], [4.027, 4.592, 5.811], [7.487, 4.552, 10.523], [7.34, 3.068, 2.845], [6.787, 0.624, 3.965], [5.2, 2.58, 10.044], [4.314, 6.53, 3.746], [9.223, 5.253, 4.571], [4.342, 7.283, 6.716], [2.161, 0.983, 6.424], [4.577, 5.466, 0.117], [3.487, 9.49, 1.062], [9.543, 1.402, 5.66], [5.409, 7.852, 1.646], [2.432, 8.391, 4.307], [1.168, 0.04, 4.172], [6.938, 5.506, 2.308], [1.282, 9.402, 6.633], [10.107, 8.689, 9.105], [4.474, 3.375, 2.733], [5.158, 2.242, 7.355], [4.391, 1.498, 4.903], [10.646, 3.607, 6.674], [7.214, 7.551, 8.265], [7.339, 9.331, 0.755], [8.945, 10.865, 10.267], [6.096, 10.203, 9.409], [8.084, 7.09, 10.792], [2.561, 3.237, 7.997], [5.769, 0.494, 1.228], [3.025, 0.447, 9.85], [0.113, 0.482, 8.028], [7.867, 7.873, 3.861], [5.45, 5.025, 8.465], [1.802, 8.521, 9.404], [1.1, 5.772, 3.973], [10.469, 2.73, 3.136], [6.765, 10.086, 6.422], [4.86, 7.964, 9.797], [10.585, 3.673, 9.908], [10.376, 7.612, 2.835], [1.556, 4.12, 1.712], [2.217, 5.362, 9.637], [2.05, 3.167, 4.605], [0.656, 9.627, 1.104], [2.604, 6.951, 1.61], [0.218, 6.802, 0.222], [9.729, 4.873, 1.465], [2.993, 1.334, 2.287], [8.244, 1.894, 8.256], [9.004, 10.828, 2.747], [7.515, 2.881, 5.521], [10.086, 6.08, 8.388], [9.865, 9.673, 5.015], [4.463, 10.035, 3.666], [9.559, 7.46, 6.183], [4.022, 10.289, 7.336], [8.15, 4.396, 7.742], [6.786, 5.925, 5.87]], "Sn": [[0.772, 6.164, 2.051], [8.38, 6.235, 7.156], [10.756, 3.086, 1.133], [3.28, 2.716, 6.184], [4.934, 1.069, 2.976], [3.753, 8.291, 2.8], [0.168, 0.171, 5.978], [5.347, 9.487, 0.312]]}}, "structure_relaxed_by_dft": {"cubic_cell_side_angstrom": 10.914, "positions_angstrom": {"Ga": [[7.901, 4.02, 1.376], [0.304, 8.58, 10.562], [8.943, 2.877, 6.815], [9.532, 7.077, 4.383], [5.174, 5.66, 6.753], [2.648, 3.07, 2.877]], "In": [[2.117, 0.205, 0.792], [3.784, 4.037, 9.563], [10.838, 9.729, 3.083], [4.777, 0.872, 8.905], [8.72, 1.772, 3.767], [7.942, 0.47, 1.044], [2.034, 10.473, 8.289], [2.776, 6.477, 5.265], [6.813, 3.291, 8.923], [7.843, 9.769, 4.667], [6.27, 1.176, 5.981], [7.225, 4.617, 4.315], [5.45, 8.804, 7.636], [0.356, 7.763, 7.546], [2.999, 10.296, 5.218], [8.159, 9.1, 9.6], [7.534, 7.546, 1.882], [6.251, 6.315, 10.003], [0.137, 4.06, 4.702], [4.792, 5.347, 2.156], [3.014, 7.092, 10.432], [0.884, 4.579, 8.189], [9.538, 5.567, 10.311], [10.002, 1.539, 9.49]], "O": [[8.804, 2.402, 0.73], [0.549, 1.46, 0.267], [1.435, 6.151, 6.802], [4.03, 4.592, 5.809], [7.493, 4.554, 10.53], [7.336, 3.064, 2.854], [6.797, 0.613, 3.97], [5.197, 2.58, 10.064], [4.308, 6.539, 3.749], [9.223, 5.245, 4.593], [4.337, 7.296, 6.723], [2.165, 0.984, 6.434], [4.584, 5.471, 0.126], [3.488, 9.499, 1.064], [9.567, 1.426, 5.652], [5.417, 7.861, 1.65], [2.417, 8.405, 4.296], [1.178, 0.055, 4.169], [6.947, 5.519, 2.312], [1.28, 9.403, 6.628], [10.108, 8.687, 9.103], [4.489, 3.377, 2.759], [5.17, 2.247, 7.366], [4.401, 1.488, 4.914], [10.658, 3.619, 6.691], [7.218, 7.556, 8.266], [7.347, 9.335, 0.753], [8.952, 10.876, 10.266], [6.099, 10.215, 9.416], [8.093, 7.099, 10.794], [2.575, 3.248, 8.0], [5.779, 0.489, 1.231], [3.023, 0.435, 9.86], [0.107, 0.477, 8.036], [7.875, 7.876, 3.864], [5.448, 5.03, 8.484], [1.809, 8.534, 9.41], [1.099, 5.773, 3.975], [10.474, 2.742, 3.131], [6.773, 10.083, 6.434], [4.864, 7.976, 9.803], [10.595, 3.672, 9.915], [10.385, 7.617, 2.827], [1.558, 4.126, 1.705], [2.22, 5.373, 9.64], [2.05, 3.169, 4.615], [0.641, 9.636, 1.103], [2.59, 6.971, 1.61], [0.217, 6.799, 0.214], [9.738, 4.881, 1.468], [3.007, 1.334, 2.275], [8.245, 1.89, 8.262], [9.025, 10.831, 2.742], [7.514, 2.885, 5.531], [10.093, 6.081, 8.385], [9.877, 9.696, 5.024], [4.467, 10.043, 3.661], [9.558, 7.483, 6.185], [4.032, 10.303, 7.348], [8.144, 4.404, 7.753], [6.793, 5.936, 5.875]], "Sn": [[0.768, 6.161, 2.048], [8.389, 6.242, 7.16], [10.762, 3.088, 1.127], [3.289, 2.713, 6.189], [4.944, 1.075, 2.979], [3.754, 8.297, 2.799], [0.172, 0.18, 5.983], [5.353, 9.496, 0.316]]}}, "run_times": ["r²SCAN response to a field in our DFT code, 4 runs (99 to 104 atoms): 28 to 37 s each on one H100."]}